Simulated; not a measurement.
{"formula": "Tl2Pb(SeO4)2", "space_group": "R-3m", "property": "infrared spectrum", "method": {"name": "r²SCAN+rVV10, from the harmonic vibrations at Γ and the Born charges, with the response to a field in r²SCAN", "program": "dft", "known_error": "In our tests of r²SCAN on 200 measured infrared and Raman lines of 41 crystals, half of the frequencies were within 1.6% and nine in ten within 7%, soft ones worst, but no intensity was compared with a measurement."}, "notes": ["By symmetry, the optical modes are 5A1g + 6Eg, seen in Raman spectra alone; 5A2u + 6Eu, seen in infrared spectra alone; and A1u + A2g, seen in neither.", "Only a few kinds of bond are examined in naming a mode's motion, so it may also stretch others.", "The lines are at their harmonic, transverse frequencies, and a negative one is imaginary. Stability away from Γ wasn't calculated. Intensities are areas, averaged over directions and for a mole of the formula as it's written. A relative one has the largest as 100, and is null where symmetry forbids the line. Brackets give the direction of the field that is absorbed. Only the main shares of the kinetic energy are given.", "The values leave out spin–orbit coupling.", "The remaining notes are on the crystal's structure and ground state.", "The gap in r²SCAN+rVV10 is typically 20 to 30% too narrow, by our tests.", "With spin–orbit coupling a gap in r²SCAN+rVV10 is usually too narrow, so it needn't be nearer the real one than the gap without."], "caution": "Some of these results are doubtful; see the notes after them.", "values": {"infrared_active_lines": 11, "strongest_line_cm-1": null, "as_calculated_for_the_unstable_structure": {"strongest_line_cm-1": 818, "its_intensity_km_per_mol": 2949, "total_intensity_km_per_mol": 6615, "highest_polar_longitudinal_frequency_cm-1": 901, "lines": [{"frequency_cm-1": -26, "symmetry": "Eu (⊥ c)", "relative_intensity": 6, "raman_active": false, "kinetic_energy": "O 46%, Pb 45%"}, {"frequency_cm-1": 49, "symmetry": "Eu (⊥ c)", "relative_intensity": 6, "raman_active": false, "kinetic_energy": "Tl 53%, O 19%, Se 16%"}, {"frequency_cm-1": 53, "symmetry": "Eg", "relative_intensity": null, "raman_active": true, "kinetic_energy": "Tl 99%"}, {"frequency_cm-1": 59, "symmetry": "A1g", "relative_intensity": null, "raman_active": true, "kinetic_energy": "Tl 100%"}, {"frequency_cm-1": 77, "symmetry": "A2u (∥ c)", "relative_intensity": 9, "raman_active": false, "kinetic_energy": "Se 36%, Tl 35%, O 28%", "motion": "shifts SeO₄ groups"}, {"frequency_cm-1": 84, "symmetry": "A2u (∥ c)", "relative_intensity": 0, "raman_active": false, "kinetic_energy": "Pb 75%, Tl 20%"}, {"frequency_cm-1": 98, "symmetry": "Eg", "relative_intensity": null, "raman_active": true, "kinetic_energy": "O 52%, Se 47%", "motion": "shifts SeO₄ groups"}, {"frequency_cm-1": 116, "symmetry": "A1u", "relative_intensity": null, "raman_active": false, "kinetic_energy": "O 100%", "motion": "turns SeO₄ groups"}, {"frequency_cm-1": 116, "symmetry": "A2g", "relative_intensity": null, "raman_active": false, "kinetic_energy": "O 100%", "motion": "turns SeO₄ groups"}, {"frequency_cm-1": 122, "symmetry": "Eu (⊥ c)", "relative_intensity": 15, "raman_active": false, "kinetic_energy": "O 74%, Pb 19%", "motion": "turns SeO₄ groups"}, {"frequency_cm-1": 124, "symmetry": "A1g", "relative_intensity": null, "raman_active": true, "kinetic_energy": "Se 62%, O 38%", "motion": "shifts SeO₄ groups"}, {"frequency_cm-1": 126, "symmetry": "Eg", "relative_intensity": null, "raman_active": true, "kinetic_energy": "O 93%", "motion": "turns SeO₄ groups"}, {"frequency_cm-1": 308, "symmetry": "Eu (⊥ c)", "relative_intensity": 3, "raman_active": false, "kinetic_energy": "O 99%", "motion": "bends SeO₄ groups"}, {"frequency_cm-1": 324, "symmetry": "Eg", "relative_intensity": null, "raman_active": true, "kinetic_energy": "O 100%", "motion": "bends SeO₄ groups"}, {"frequency_cm-1": 367, "symmetry": "Eu (⊥ c)", "relative_intensity": 34, "raman_active": false, "kinetic_energy": "O 70%, Se 29%", "motion": "bends SeO₄ groups"}, {"frequency_cm-1": 387, "symmetry": "Eg", "relative_intensity": null, "raman_active": true, "kinetic_energy": "O 77%, Se 23%", "motion": "bends SeO₄ groups"}, {"frequency_cm-1": 404, "symmetry": "A2u (∥ c)", "relative_intensity": 15, "raman_active": false, "kinetic_energy": "O 78%, Se 21%", "motion": "bends SeO₄ groups"}, {"frequency_cm-1": 451, "symmetry": "A1g", "relative_intensity": null, "raman_active": true, "kinetic_energy": "O 85%, Se 15%", "motion": "bends SeO₄ groups"}, {"frequency_cm-1": 818, "symmetry": "Eu (⊥ c)", "relative_intensity": 100, "raman_active": false, "kinetic_energy": "O 78%, Se 22%", "motion": "stretches Se–O antisymmetrically"}, {"frequency_cm-1": 818, "symmetry": "A2u (∥ c)", "relative_intensity": 4, "raman_active": false, "kinetic_energy": "O 97%", "motion": "stretches Se–O"}, {"frequency_cm-1": 824, "symmetry": "Eg", "relative_intensity": null, "raman_active": true, "kinetic_energy": "O 78%, Se 22%", "motion": "stretches Se–O antisymmetrically"}, {"frequency_cm-1": 827, "symmetry": "A1g", "relative_intensity": null, "raman_active": true, "kinetic_energy": "O 99%", "motion": "stretches Se–O symmetrically"}, {"frequency_cm-1": 866, "symmetry": "A1g", "relative_intensity": null, "raman_active": true, "kinetic_energy": "O 78%, Se 22%", "motion": "stretches Se–O antisymmetrically"}, {"frequency_cm-1": 866, "symmetry": "A2u (∥ c)", "relative_intensity": 30, "raman_active": false, "kinetic_energy": "O 82%, Se 18%", "motion": "stretches Se–O antisymmetrically"}]}}, "structure": {"cell": {"a": 5.724, "c": 21.971}, "sites": [["Tl", "6c", 0, 0, 0.2002], ["Pb", "3a", 0, 0, 0], ["Se", "6c", 0, 0, 0.3965], ["O", "6c", 0, 0, 0.3218], ["O", "18h", 0.157, 0.843, 0.5779]], "relaxed_in": "r²SCAN+rVV10", "starting_structure": "a calculated one from the Materials Cloud three-dimensional crystals database, as copied in the data set Massive Atomic Diversity"}, "ground_state": {"method": "r²SCAN+rVV10", "program": "dft", "energy_above_hull_meV_per_atom": 0, "magnetic_order": "none"}, "notes_on_the_results": {"notes": ["No line or strength counts as a value, since the structure is unstable.", "The Born charges, as means over directions and each element's atoms, are 2.01 for Tl, 3.34 for Pb, 3.64 for Se and −1.83 for O. A line's dipole needn't follow from the mean Born charges, since their principal values run from 2.74 to 4.10 for Se and from −2.66 to −1.34 for O.", "An imaginary frequency means that in r²SCAN+rVV10 the crystal would distort along that vibration. Moving the atoms along the vibration at 26i cm⁻¹ would lower the space group to Cm or C2, or further, depending on how its components are combined."]}, "run_times": {"this_property": ["r²SCAN+rVV10 finite-difference Γ-point phonons with their ground state (13 atoms, 50 k-points): 37 s on 16 vCPUs (AMD EPYC).", "r²SCAN DFPT permittivity and Born charges with their ground state (13 atoms, 50 k-points, further k-points of its own for the field's response): 11 s on 16 vCPUs (AMD EPYC).", "Together these used 13 vCPU-minutes."]}}